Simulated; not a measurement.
{"formula": "MgRhBi2", "space_group": "P-3m1", "property": "orbital make-up of the electronic states", "method": {"name": "r²SCAN, with Löwdin's projections of the states", "program": "our DFT code", "known_error": "In our tests on 61 crystals, our DFT code and VASP agreed within 0.05 eV on a centre and 1 point on a share nine times in ten, but another choice of orbitals often changes a share by 10 to 60% of itself, and typically moves a centre by 0.1 eV, or by 0.3 for an early metal's d and 0.7 for a metal's p."}, "notes": ["Our DFT code projects the states on free atoms' orbitals, made orthogonal by Löwdin's method, and our own script averages over energy, so counts and shares are approximate.", "A shell's centre is the mean energy of the middle 80% of its filled states, over all its element's atoms, and its marks are the means around their 10% and 90% points. Its count includes its share of the bonds, so a formally empty shell has one too.", "Energies are from the Fermi level, and states are counted down to −12 eV, or −17 for Bi 6s and Bi 6p. A shell may have gaps between its marks, so its centre is a mean and needn't be a level. Weight in a distant band can pull a mark far out, and the centre too.", "Densities of states are of both spins, and are converged to about 5%, except beside narrow peaks and in dips. Those at the Fermi level are averaged over about 0.1 eV, so beside a steep edge they take in its tail.", "The rest of the states lies in shells that aren't named, such as most elements' outer s, or in no orbital, as between the atoms. Most metals' empty p shells aren't projected on, so their neighbours' counts and shares take in part of that weight.", "These states are calculated without spin–orbit coupling, which would split Bi 6p."], "structure": {"cell": {"a": 4.469, "c": 5.54}, "sites": [["Mg", "1a", 0, 0, 0], ["Rh", "1b", 0, 0, 0.5], ["Bi", "2d", "1/3", "2/3", 0.2962]], "relaxed_in": "r²SCAN", "starting_structure": "a calculated one from the Alexandria database"}, "values": {"filled_shells": {"Rh 4d": {"electrons_per_atom": 8.6, "centre_eV": -2.35, "lower_mark_eV": -4.0, "upper_mark_eV": -1.0}, "Bi 6s": {"electrons_per_atom": 1.8, "centre_eV": -11.15, "lower_mark_eV": -12.3, "upper_mark_eV": -7.0}, "Bi 6p": {"electrons_per_atom": 3.5, "centre_eV": -2.98, "lower_mark_eV": -5.1, "upper_mark_eV": -0.7}}, "states_at_the_fermi_level_per_eV_per_atom": 0.39, "mean_states_per_eV_per_atom_in_ranges_from_the_fermi_level": {"−1.5 to 0 eV": 0.66, "−0.3 to 0 eV": 0.39, "0 to 0.3 eV": 0.37, "0 to 1.5 eV": 0.39}, "shares_at_the_fermi_level_percent": {"Bi 6p": 62, "Rh 4d": 23, "Bi 6s": 3, "the rest": 12}, "states_at_the_fermi_level_per_eV_per_atom_of_its_element": {"Rh 4d": 0.36, "Bi 6s": 0.025, "Bi 6p": 0.47}}, "ground_state": {"method": "r²SCAN", "program": "our DFT code", "energy_above_hull_meV_per_atom": 11, "magnetic_order": "none"}, "notes_on_the_results": {"notes": ["Within 1.5 eV of the Fermi level the density of states, per eV and atom and averaged over about 0.1 eV, is highest (0.95) at −1.25 eV. Within 1.5 eV of the Fermi level it is lowest (0.17) at +0.50 eV."]}, "run_times": {"this_property": ["Our DFT code, r²SCAN single point with density of states (4 atoms, 567 k-points, 3,468-point k-mesh for the density of states): 26 s on 4 vCPUs (AMD EPYC)."]}}